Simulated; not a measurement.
{"series": "In adatoms on faces of Ir", "what_changes": "the face", "about": "These values are gathered from the members' own records, and the series may have further members that aren't given here. A pair of members is compared in the methods that have both. The methods disagree on it if two put it in opposite orders, each by more than any stated margin, and it's otherwise too close to tell if one is within that margin. Signs are counted likewise. A percentage is null where the mean size is within the margin. Agreement between methods doesn't show that they're right.", "quantities": [{"quantity": "barrier for hopping, in the easiest direction, in eV", "methods_and_checks": ["Plane-wave PAW in the DFT code. Sites and paths were searched on a learned potential that was corrected to each member's first method, and were converged in every semilocal one, while any hybrid's values are single points. A barrier for hopping is the highest saddle on the lowest route that was found from the adatom's lowest site to a copy of it, less that site's energy. On flat faces, mostly of metals, r²SCAN+rVV10's barriers have a median error of 26% against 87 measurements, which misses our mark of 20%."], "members": [{"member": "Ir(100)", "r²SCAN+rVV10": 0.579, "PBEsol": 0.58, "RPBE": 0.395}, {"member": "Ir(110)", "note": "Its own record lists a doubt.", "PBEsol": 0.344, "r²SCAN+rVV10": 0.338, "RPBE": 0.241}, {"member": "Ir(111)", "r²SCAN+rVV10": 0.064, "PBEsol": 0.064, "RPBE": 0.03}], "agreement": {"margin": 0.02, "all methods": {"on_each_member's_sign": {"agree": 3, "disagree": 0}, "on_each_pair's_order": {"agree": 3, "disagree": 0}}, "PBEsol against r²SCAN+rVV10": {"on_each_member's_sign": {"agree": 3, "disagree": 0}, "on_each_pair's_order": {"agree": 3, "disagree": 0}, "mean_difference": 0.00233, "mean_absolute_difference_as_percent_of_the_mean_size": 0.7, "mean_absolute_difference_in_changes_between_members_as_percent_of_their_mean_size": 1.2}, "RPBE against r²SCAN+rVV10": {"on_each_member's_sign": {"agree": 3, "disagree": 0}, "on_each_pair's_order": {"agree": 3, "disagree": 0}, "mean_difference": -0.105, "mean_absolute_difference_as_percent_of_the_mean_size": 32.1, "mean_absolute_difference_in_changes_between_members_as_percent_of_their_mean_size": 29.1}}}, {"quantity": "adsorption energy, in eV", "methods_and_checks": ["Plane-wave PAW in the DFT code. Sites and paths were searched on a learned potential that was corrected to each member's first method, and were converged in every semilocal one, while any hybrid's values are single points. An adsorption energy is from the clean slab and the free atom, and is negative where the atom binds. Against 26 measured adsorption energies of metal atoms, nearly all on metals, r²SCAN+rVV10's median error is 26% (0.53 eV; always guessing the measured median gives 15%), and it binds too strongly in 21. That misses our mark of 10%."], "members": [{"member": "Ir(100)", "r²SCAN+rVV10": -4.598, "PBEsol": -4.48, "RPBE": -3.526}, {"member": "Ir(110)", "note": "Its own record lists a doubt.", "PBEsol": -4.51, "r²SCAN+rVV10": -4.535, "RPBE": -3.477}, {"member": "Ir(111)", "r²SCAN+rVV10": -3.669, "PBEsol": -3.594, "RPBE": -2.819}], "agreement": {"margin": 0.02, "all methods": {"on_each_member's_sign": {"agree": 3, "disagree": 0}, "on_each_pair's_order": {"agree": 2, "disagree": 1}}, "PBEsol against r²SCAN+rVV10": {"on_each_member's_sign": {"agree": 3, "disagree": 0}, "on_each_pair's_order": {"agree": 2, "disagree": 1}, "mean_difference": 0.0727, "mean_absolute_difference_as_percent_of_the_mean_size": 1.7, "mean_absolute_difference_in_changes_between_members_as_percent_of_their_mean_size": 10.0}, "RPBE against r²SCAN+rVV10": {"on_each_member's_sign": {"agree": 3, "disagree": 0}, "on_each_pair's_order": {"agree": 3, "disagree": 0}, "mean_difference": 0.993, "mean_absolute_difference_as_percent_of_the_mean_size": 23.3, "mean_absolute_difference_in_changes_between_members_as_percent_of_their_mean_size": 23.9}}}]}